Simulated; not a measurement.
{"formula": "Pd2Pt3Ga2", "space_group": "C2/m", "property": "electric field gradients and quadrupole couplings", "method": {"name": "r²SCAN", "program": "our DFT code", "known_error": "These runs use's own PAW data, which differ from the ground state's."}, "notes": ["The gradients are for atoms at rest. Vzz is the tensor's principal value of largest size. A coupling is the size of eQVzz/h, for the isotope's tabulated quadrupole moment Q (Stone, IAEA, INDC(NDS)-0833, 2021). A site's number counts its element's sites in the structure's order.", "Spin–orbit coupling is left out, which can move the gradients at and beside Pt. In our tests it moved some heavy elements' by next to nothing, and Bi's in Bi₂Se₃ by over half."], "caution": "Some of these results are doubtful; see the notes after them.", "structure": {"cell": {"a": 8.605, "b": 3.891, "c": 6.668, "beta": 107.46}, "sites": [["Pd", "4i", 0.3764, 0, 0.2253], ["Pt", "2a", 0, 0, 0], ["Pt", "4i", 0.1262, 0, 0.4305], ["Ga", "4i", 0.321, 0, 0.8042]], "relaxed_in": "r²SCAN", "starting_structure": "a calculated one from the Alexandria database"}, "values": {"sites": {"Pd": {"Vzz_1e21_V_per_m2": 2.33, "asymmetry": 0.31, "isotope": "105Pd", "quadrupole_coupling_size_MHz": 37.1, "highest_NQR_line_MHz": 10.9}, "Pt1": {"Vzz_1e21_V_per_m2": -13.2, "asymmetry": 0.34, "Vzz_axis": "at 68° to its shortest bond (to Ga)"}, "Pt2": {"Vzz_1e21_V_per_m2": -5.36, "asymmetry": 0.64, "Vzz_axis": "towards a neighbouring Ga"}, "Ga": {"Vzz_1e21_V_per_m2": 4.93, "asymmetry": 0.5, "isotope": "69Ga", "quadrupole_coupling_size_MHz": 20.4, "highest_NQR_line_MHz": 10.6}}}, "ground_state": {"method": "r²SCAN", "program": "our DFT code", "energy_above_hull_meV_per_atom": 80, "magnetic_order": "none"}, "notes_on_the_results": {"notes": ["By Löwdin's projections in our DFT code, Pt1's d orbitals hold 9.09 electrons, and dxy + dx²−y² − (dxz + dyz)/2 − dz² is +0.01, with z along the axis of Vzz; Pt2's d orbitals hold 9.04 electrons, and dxy + dx²−y² − (dxz + dyz)/2 − dz² is 0.00, with z along the axis of Vzz. These counts move charge from anions to cations, so they compare only between sites with like neighbours, and to about 0.03 electron. A positive imbalance makes Vzz more positive, but uneven p orbitals, which aren't counted, often outweigh it.", "The gradient at Pd, Pt1 and Pt2 is what is left of large parts that cancel. In our repeats of gradients over 0.3 × 10²¹ V/m² that passed our other checks, our DFT code's and VASP's sizes differed by over a quarter at 3 of 36 sites of Pd.", "At Pd and Ga, a coarser mesh of k-points may change the gradient by up to a quarter, or by 0.04 × 10²¹ V/m² where it is small.", "We haven't compared a gradient at Pt1 and Pt2 with measurement, so the known error doesn't cover it."]}, "run_times": {"this_property": ["Our DFT code, r²SCAN single point with electric field gradients (7 atoms, 3,750 k-points): 28 s on 16 vCPUs (Intel Xeon).", "Our DFT code, r²SCAN single point with electric field gradients on a coarser k-mesh as a check (7 atoms, 1,728 k-points): 54 s on 4 vCPUs (Intel Xeon).", "Our DFT code, r²SCAN single point (7 atoms, 810 k-points): 45 s on 4 vCPUs (AMD EPYC).", "Together these used 14 vCPU-minutes."]}}